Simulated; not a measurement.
{"series": "The Au–Rb system: Hall coefficients", "what_changes": "the structure, and the share of Rb where the formulas differ", "about": "These values are gathered from the members' own records, and the series may have further members that aren't given here. A pair of members is compared in the methods that have both. The methods disagree on it if two put it in opposite orders, each by more than any stated margin, and it's otherwise too close to tell if one is within that margin. Signs are counted likewise. A percentage is null where the mean size is within the margin. Agreement between methods doesn't show that they're right.", "quantities": [{"quantity": "the mean weak-field Hall coefficient at 295 K, for equal mean free paths, in 1e-10 m³/C", "methods_and_checks": ["Plane-wave PAW DFT, on perfect crystals at zero pressure, some of which may really be disordered, or stable only at another pressure or temperature. The main method is r²SCAN. Every method takes the main one's 0 K lattice. The transport is semiclassical, and the scattering isn't calculated: all states are assumed to have equal paths. The mean is a third of the Hall tensor's trace, and is negative for electrons. Our Hall coefficients missed their lab check, which was fixed beforehand for equal paths. In 15 nonmagnetic compounds at room temperature, two of them silicides and none an aluminide, the main method's differed from the measured ones by a median 59%, with one sign wrong, and 5 of 14 elements' signs were wrong too. For equal times the compounds' differed by 57%, with no sign wrong. With the phonons' own scattering they differed by 39%, with no sign wrong, in the 14 that gave a value. Most of the measurements are of films or were read off figures, and three doubtful ones were left out. Other studies of three of our worst misses, which we looked for only afterwards, differ from those used by up to tenfold and lie nearer to ours, so these figures may overstate our errors up to twofold."], "members": [{"member": "RbAu5 (P6/mmm)", "note": "For a field along at least one axis, the Hall coefficient's sign depends on the scattering.", "r²SCAN": -1.71, "PBEsol": -1.79, "LAK": -1.0, "HSE06": -1.97, "r²SCAN with spin–orbit coupling": -1.14}, {"member": "Rb3Au7 (Cmmm)", "note": "For a field along at least one axis, the Hall coefficient's sign depends on the scattering. In r²SCAN its bands' parts of the mean Hall coefficient for equal paths nearly cancel, so unequal scattering could change even its sign. In r²SCAN its ρλ differs 3.3-fold between directions, so a polycrystal's Hall coefficient can lie far from this mean.", "r²SCAN": 1.06, "PBEsol": 1.21, "LAK": 1.1, "HSE06": 1.24, "r²SCAN with spin–orbit coupling": -0.434}, {"member": "Rb2Au3 (Immm)", "note": "In r²SCAN its ρλ differs 3.3-fold between directions, so a polycrystal's Hall coefficient can lie far from this mean.", "r²SCAN": -4.19, "PBEsol": -3.9, "LAK": -4.33, "HSE06": -4.09, "r²SCAN with spin–orbit coupling": -3.58}], "agreement": {"margin": 0.05, "all methods": {"on_each_member's_sign": {"agree": 2, "disagree": 1}, "on_each_pair's_order": {"agree": 3, "disagree": 0}}, "PBEsol against r²SCAN": {"on_each_member's_sign": {"agree": 3, "disagree": 0}, "on_each_pair's_order": {"agree": 3, "disagree": 0}, "mean_difference": 0.12, "mean_absolute_difference_as_percent_of_the_mean_size": 7.5, "mean_absolute_difference_in_changes_between_members_as_percent_of_their_mean_size": 7.0}, "LAK against r²SCAN": {"on_each_member's_sign": {"agree": 3, "disagree": 0}, "on_each_pair's_order": {"agree": 3, "disagree": 0}, "mean_difference": 0.203, "mean_absolute_difference_as_percent_of_the_mean_size": 12.8, "mean_absolute_difference_in_changes_between_members_as_percent_of_their_mean_size": 16.2}, "HSE06 against r²SCAN": {"on_each_member's_sign": {"agree": 3, "disagree": 0}, "on_each_pair's_order": {"agree": 3, "disagree": 0}, "mean_difference": 0.00667, "mean_absolute_difference_as_percent_of_the_mean_size": 7.8, "mean_absolute_difference_in_changes_between_members_as_percent_of_their_mean_size": 8.4}, "r²SCAN with spin–orbit coupling against r²SCAN": {"on_each_member's_sign": {"agree": 2, "disagree": 1}, "on_each_pair's_order": {"agree": 3, "disagree": 0}, "mean_difference": -0.105, "mean_absolute_difference_as_percent_of_the_mean_size": 38.4, "mean_absolute_difference_in_changes_between_members_as_percent_of_their_mean_size": 40.1}}}, {"quantity": "the mean weak-field Hall coefficient at 295 K, for equal relaxation times, in 1e-10 m³/C", "methods_and_checks": ["Plane-wave PAW DFT, on perfect crystals at zero pressure, some of which may really be disordered, or stable only at another pressure or temperature. The main method is r²SCAN. Every method takes the main one's 0 K lattice. The transport is semiclassical, and the scattering isn't calculated: all states are assumed to have equal times. The mean is a third of the Hall tensor's trace, and is negative for electrons. Our Hall coefficients missed their lab check, which was fixed beforehand for equal paths. In 15 nonmagnetic compounds at room temperature, two of them silicides and none an aluminide, the main method's differed from the measured ones by a median 59%, with one sign wrong, and 5 of 14 elements' signs were wrong too. For equal times the compounds' differed by 57%, with no sign wrong. With the phonons' own scattering they differed by 39%, with no sign wrong, in the 14 that gave a value. Most of the measurements are of films or were read off figures, and three doubtful ones were left out. Other studies of three of our worst misses, which we looked for only afterwards, differ from those used by up to tenfold and lie nearer to ours, so these figures may overstate our errors up to twofold."], "members": [{"member": "RbAu5 (P6/mmm)", "note": "For a field along at least one axis, the Hall coefficient's sign depends on the scattering.", "r²SCAN": -0.337, "PBEsol": -0.039, "LAK": -0.417, "HSE06": -0.532, "r²SCAN with spin–orbit coupling": 0.398}, {"member": "Rb3Au7 (Cmmm)", "note": "For a field along at least one axis, the Hall coefficient's sign depends on the scattering. In r²SCAN its bands' parts of the mean Hall coefficient for equal paths nearly cancel, so unequal scattering could change even its sign. In r²SCAN its ρλ differs 3.3-fold between directions, so a polycrystal's Hall coefficient can lie far from this mean.", "r²SCAN": 2.55, "PBEsol": 1.34, "LAK": 4.64, "HSE06": 1.66, "r²SCAN with spin–orbit coupling": 1.53}, {"member": "Rb2Au3 (Immm)", "note": "In r²SCAN its ρλ differs 3.3-fold between directions, so a polycrystal's Hall coefficient can lie far from this mean.", "r²SCAN": -3.09, "PBEsol": -3.04, "LAK": -3.16, "HSE06": -2.81, "r²SCAN with spin–orbit coupling": -2.66}], "agreement": {"margin": 0.05, "all methods": {"on_each_member's_sign": {"agree": 2, "disagree": 1}, "on_each_pair's_order": {"agree": 3, "disagree": 0}}, "PBEsol against r²SCAN": {"on_each_member's_sign": {"agree": 2, "disagree": 0, "too_close_to_tell": 1}, "on_each_pair's_order": {"agree": 3, "disagree": 0}, "mean_difference": -0.287, "mean_absolute_difference_as_percent_of_the_mean_size": 26.1, "mean_absolute_difference_in_changes_between_members_as_percent_of_their_mean_size": 26.7}, "LAK against r²SCAN": {"on_each_member's_sign": {"agree": 3, "disagree": 0}, "on_each_pair's_order": {"agree": 3, "disagree": 0}, "mean_difference": 0.647, "mean_absolute_difference_as_percent_of_the_mean_size": 37.5, "mean_absolute_difference_in_changes_between_members_as_percent_of_their_mean_size": 38.5}, "HSE06 against r²SCAN": {"on_each_member's_sign": {"agree": 3, "disagree": 0}, "on_each_pair's_order": {"agree": 3, "disagree": 0}, "mean_difference": -0.268, "mean_absolute_difference_as_percent_of_the_mean_size": 22.8, "mean_absolute_difference_in_changes_between_members_as_percent_of_their_mean_size": 20.7}, "r²SCAN with spin–orbit coupling against r²SCAN": {"on_each_member's_sign": {"agree": 2, "disagree": 1}, "on_each_pair's_order": {"agree": 3, "disagree": 0}, "mean_difference": 0.0483, "mean_absolute_difference_as_percent_of_the_mean_size": 36.6, "mean_absolute_difference_in_changes_between_members_as_percent_of_their_mean_size": 31.1}}}, {"quantity": "the transverse magnetoresistance at 295 K, in 10 T and for a path of 10 nm, in %", "methods_and_checks": ["Plane-wave PAW DFT, on perfect crystals at zero pressure, some of which may really be disordered, or stable only at another pressure or temperature. The main method is r²SCAN. Every method takes the main one's 0 K lattice. The transport is semiclassical, and the scattering isn't calculated: all states are assumed to have equal paths. It's a mean over three axes at right angles, and has no lab check."], "members": [{"member": "RbAu5 (P6/mmm)", "r²SCAN": 2.5, "PBEsol": 2.3, "LAK": 2.8, "HSE06": 2.3, "r²SCAN with spin–orbit coupling": 2.1}, {"member": "Rb3Au7 (Cmmm)", "r²SCAN": 2.3, "PBEsol": 2.5, "LAK": 2.0, "HSE06": 2.2, "r²SCAN with spin–orbit coupling": 2.1}, {"member": "Rb2Au3 (Immm)", "r²SCAN": 1.0, "PBEsol": 1.0, "LAK": 1.0, "HSE06": 1.0, "r²SCAN with spin–orbit coupling": 0.9}], "agreement": {"margin": 0.01, "all methods": {"on_each_member's_sign": {"agree": 3, "disagree": 0}, "on_each_pair's_order": {"agree": 2, "disagree": 1}}, "PBEsol against r²SCAN": {"on_each_member's_sign": {"agree": 3, "disagree": 0}, "on_each_pair's_order": {"agree": 2, "disagree": 1}, "mean_difference": 0.0, "mean_absolute_difference_as_percent_of_the_mean_size": 6.9, "mean_absolute_difference_in_changes_between_members_as_percent_of_their_mean_size": 26.7}, "LAK against r²SCAN": {"on_each_member's_sign": {"agree": 3, "disagree": 0}, "on_each_pair's_order": {"agree": 3, "disagree": 0}, "mean_difference": 0.0, "mean_absolute_difference_as_percent_of_the_mean_size": 10.3, "mean_absolute_difference_in_changes_between_members_as_percent_of_their_mean_size": 40.0}, "HSE06 against r²SCAN": {"on_each_member's_sign": {"agree": 3, "disagree": 0}, "on_each_pair's_order": {"agree": 3, "disagree": 0}, "mean_difference": -0.1, "mean_absolute_difference_as_percent_of_the_mean_size": 5.2, "mean_absolute_difference_in_changes_between_members_as_percent_of_their_mean_size": 13.3}, "r²SCAN with spin–orbit coupling against r²SCAN": {"on_each_member's_sign": {"agree": 3, "disagree": 0}, "on_each_pair's_order": {"agree": 2, "disagree": 0, "too_close_to_tell": 1}, "mean_difference": -0.233, "mean_absolute_difference_as_percent_of_the_mean_size": 12.1, "mean_absolute_difference_in_changes_between_members_as_percent_of_their_mean_size": 20.0}}}]}